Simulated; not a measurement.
{"step": "MoO(NH2)Cl3* → MoO(NH2)Cl2* + Cl*", "face": "β-Mo₂N(001)", "about": "Part of a network of reactions for the thermal atomic layer deposition of Mo2N on itself. The slab was cut from the crystal at rev-vdW-DF2's lattice (a = 4.244, c = 7.987 Å), and is 10.3 Å thick, with its lowest 67% of atoms held and Mo and N outermost. In rev-vdW-DF2 it had the lowest surface energy of 12 endings with the film's own formula, of 8 low-index faces that aren't polar, each in its smallest cell. In rev-vdW-DF2's tests of this slab with Cl, CO and an adatom, a finer k-mesh than the energies' moved an energy of adsorption by up to 0.03 eV (1.3%), a wider cell (where the site was the same) by 0.01 eV (0.4%), and more held layers by 0.01 eV (0.6%), where the percentages are of those energies' mean size. In rev-vdW-DF2 3.5% of the bulk crystal's phonon modes are imaginary, down to 125i cm⁻¹, so it may distort, though this slab didn't. By that functional's static energies this ending would take up more N wherever the film is stable, so a lone fragment here binds to a face that would probably be partly covered. Vibrations are taken on a rigid slab, so by the reduced mass the stretch of a bond to one of its N, other than H's, can be a quarter or more too low. The film is taken to be this form of the crystal, though it may grow in another, or be amorphous.", "method": "Plane-wave PAW DFT in our DFT code. rev-vdW-DF2 made the structures and vibrations, from starts that learned potentials proposed, and r²SCAN+rVV10, optB88-vdW and RPBE are single points on those structures. optB88-vdW is close kin to rev-vdW-DF2, so their agreement shows little, and RPBE has no dispersion, so it binds large fragments too weakly. A star marks what is adsorbed. Each fragment is alone in its cell on a clean face, where a film that grows is crowded and rough. Energies are electronic, with no zero-point energy unless they say so. The slab is Mo72N36, with its lowest 72 atoms held, in a cell of 1.08 nm² by 27.5 Å, with a dipole correction. Its k-mesh is 2×2 shifted for structures and 3×3 shifted for energies, which are extrapolated from a Gaussian smearing of 0.2 eV. Each energy had a search for lower electronic states. rev-vdW-DF2's also tested for a magnet, and the other methods have spin only where it found one. Wavenumbers are with the slab held still, so by the reduced mass the stretch of a bond to one of its atoms is too low, by up to about half where that atom is much the lighter. Reactants and products are each at their lowest found, and apart, from runs that aren't among those timed here. Atoms count as bonded within 1.22 times the sum of their covalent radii plus 0.1 Å, and hollows of different stacking aren't told apart.", "search": "The learned potential PET-MAD began 18 scans and 40 guesses with the bonds half made, and refined the lowest, which it also tried at 24 other places. Another learned potential climbed from 32 copies of the lowest tops. DFT tried 2 of the lowest paths, and a lower one may exist. Moves between sites and conformers are taken to be faster than the step. One calculator jumped between all these structures, which is the likely cause of any warning on its trajectory's energy.", "known_errors": ["Against 15 barriers of small molecules on Ru, Rh, Ir and NiAl, derived from measurements (three are those of functionals that match molecular beams, one of them RPBE), the mean absolute error was 0.41 eV (46% of the mean size) in rev-vdW-DF2, 0.50 (55%) in r²SCAN+rVV10, 0.35 (39%) in optB88-vdW and 0.16 (18%) in RPBE. On average rev-vdW-DF2 put the 7 from the gas 0.56 eV (77%) too low, the 5 splittings on the surface 0.29 eV (31%) too low and the 3 recombinations 0.28 eV (22%) too high. In rev-vdW-DF2, 29 differences between them of over 0.2 eV (0.87 on average) were 58% off, and 86% had the right sign. So rev-vdW-DF2 missed our pass mark (0.2 eV and 25%, with differences under 50% off and 85% right in sign). RPBE met it. Trends between faces are barely tested. No measured case had a halogen, a precursor or a large ligand, or was on Mo or a silicide.", "In all 26 whole reactions that were checked against tabulated enthalpies (of metal halides, carbonyls and RuO₄), all four methods put the way from the gaseous precursor to the film too far uphill, by a mean 1.6 to 1.9 eV a molecule (47% to 57% of the mean size). Their spread doesn't show this error, and how it's shared among the steps is unknown.", "A random 162 steps were searched again on PET-MAD alone, about three times as hard and from another seed. In rev-vdW-DF2 its top was over 0.1 eV lower (about 14% of a typical barrier) in 24, and that much higher in 11. Only 10 of the lower ones were converged saddles that lead to the products, and those were at most 0.5 eV lower.", "As a test of the program alone, VASP made r²SCAN+rVV10 single points on the same structures for 1099 steps of smaller fragments without spin. Its barriers differed from our DFT code's by a mean 0.004 eV (0.6% of their mean size), and by at most 0.03."], "outcome": "The top is a saddle that was converged on DFT's forces, with a negative curvature along its mode. DFT relaxations from its two sides gave the structures before and after it. Those could stop at 0.05 eV/Å, so either may be a shelf and no true minimum.", "top_above_the_reactants_eV": {"rev-vdW-DF2": 0.17, "r²SCAN+rVV10": 0.17, "optB88-vdW": 0.15, "RPBE": 0.15, "range": "0.02 eV, 13% of their mean size (0.02 eV without RPBE)"}, "reaction_energy_eV": {"rev-vdW-DF2": -0.85, "r²SCAN+rVV10": -0.85, "optB88-vdW": -0.84, "RPBE": -0.62, "range": "0.23 eV, 29% of their mean size (0.01 eV without RPBE)", "signs": "agree"}, "rates": {"about": "By transition-state theory, at kT/h over the highest in free energy of the top and the two sides, with no tunnelling, diffusion or count of equivalent paths. Where two fragments meet, a constant is per site, and is to be multiplied by both coverages. The adsorbate's atoms vibrate harmonically on a rigid slab, with imaginary modes and those under 50 cm⁻¹ raised to that, which understates the entropy of what is loosely bound.", "°C": [200, 300, 400], "forward": {"rev-vdW-DF2_zero_point_change_to_the_top_eV": -0.01, "rev-vdW-DF2_prefactor_over_the_top_at_300_°C_per_s": "7.1e+12", "log10_rate_constant_per_s": {"rev-vdW-DF2": [11.1, 11.5, 11.7], "r²SCAN+rVV10": [11.2, 11.5, 11.7], "optB88-vdW": [11.4, 11.7, 11.8], "RPBE": [11.4, 11.7, 11.9], "range": [0.3, 0.2, 0.2], "range_without_RPBE": [0.3, 0.2, 0.1]}}, "backward": {"rev-vdW-DF2_zero_point_change_to_the_top_eV": 0.0, "rev-vdW-DF2_prefactor_over_the_top_at_300_°C_per_s": "5.6e+12", "log10_rate_constant_per_s": {"rev-vdW-DF2": [1.9, 3.8, 5.1], "r²SCAN+rVV10": [1.9, 3.8, 5.1], "optB88-vdW": [2.2, 4.0, 5.3], "RPBE": [4.6, 6.0, 7.0], "range": [2.7, 2.2, 1.9], "range_without_RPBE": [0.3, 0.2, 0.2]}}}, "in_rev-vdW-DF2": {"apart": {"MoO(NH2)Cl3*": "Mo to 4 Mo; Cl to 1 Mo (×2); N to 1 Mo; O to 1 Mo", "MoO(NH2)Cl2*": "Mo to 4 Mo; Cl to 1 Mo (×2); N to 1 Mo; O to 1 Mo", "Cl*": "Cl to 2 Mo"}, "along_the_path": {"before": {"eV_against_the_top_on_the_structures_mesh": -0.18, "parting_Mo1–Cl4_Å": 2.57, "bonded": "Mo to 4 Mo; Cl to 1 Mo (×2); N to 1 Mo; O to 1 Mo"}, "top": {"eV_against_the_top_on_the_structures_mesh": 0.0, "parting_Mo1–Cl4_Å": 3.17, "bonded": "Mo to 4 Mo; Cl to 1 Mo (×2); N to 1 Mo; O to 1 Mo"}, "after": {"eV_against_the_top_on_the_structures_mesh": -0.28, "parting_Mo1–Cl4_Å": 4.01, "bonded": "Mo to 4 Mo; Cl to 1 Mo; Cl to 2 Mo; N to 1 Mo; O to 1 Mo"}}, "at_the_top": {"bonds_to_the_slab_Å": {"Mo1–Mo(s)": [2.87, 2.89, 2.9, 3.06], "Cl2–Mo(s)": [2.44], "Cl4–Mo(s)": [2.43], "N5–Mo(s)": [2.1], "O8–Mo(s)": [2.04]}, "own_bonds_Å": {"Mo1–Cl2": 2.46, "Mo1–Cl3": 2.37, "Mo1–N5": 2.12, "N5–H6": 1.03, "N5–H7": 1.03, "Mo1–O8": 1.78}, "bader_charge_e": -1.46, "bader_charges_e": {"Mo1": 1.5, "Cl2": -0.55, "Cl3": -0.54, "Cl4": -0.59, "N5": -1.16, "H6": 0.38, "H7": 0.38, "O8": -0.88}, "work_function_eV": {"clean": 4.15, "with_it": 5.12}, "d_band_centre_of_the_bonded_atoms_when_clean_eV": -0.3, "largest_move_of_a_slab_atom_Å": 0.19, "wavenumbers_cm-1": "81i 70 76 83 104 128 145 154 176 224 259 282 290 335 432 454 531 609 722 758 815 1502 3345 3419", "structure_Å": "Mo1 0.00 0.00 1.84; Cl2 1.86 -1.57 2.19; Cl3 0.23 0.45 4.16; Cl4 2.35 2.13 1.95; N5 -1.33 1.65 1.93; H6 -0.89 2.46 2.37; H7 -2.14 1.40 2.50; O8 -1.30 -1.22 1.75; Mo(s) 1.55 1.58 -0.28; Mo(s) -1.43 -1.35 -0.28; Mo(s) 1.48 -1.36 -0.21; Mo(s) -1.37 1.56 -0.17"}}, "run_times": ["a search for a fragment's poses with the learned potential PET-MAD (116 atoms): 1,462 s on 16 vCPUs (AMD EPYC).", "a search for a step's saddles with the learned potential PET-MAD (116 atoms): 932 s on 16 vCPUs (Intel Xeon).", "rev-vdW-DF2 search for a saddle and its ends in our DFT code, with the learned potential PET-MAD choosing the steps, 2 runs (116 atoms): 601 to 912 s each on 16 vCPUs (AMD EPYC, Intel Xeon).", "rev-vdW-DF2 relaxation of a slab in our DFT code (108 atoms): 56 s on 16 vCPUs (AMD EPYC).", "rev-vdW-DF2 single point on a slab in our DFT code, with a search for lower electronic states, 3 runs (108 to 116 atoms): 31 to 1,487 s each on 16 vCPUs (AMD EPYC, Intel Xeon).", "r²SCAN+rVV10 single point on a slab in our DFT code, with a search for lower electronic states, 2 runs (108 to 116 atoms): 227 to 249 s each on 16 vCPUs (AMD EPYC).", "optB88-vdW single point on a slab in our DFT code, with a search for lower electronic states, 2 runs (108 to 116 atoms): 95 to 121 s each on 16 vCPUs (Intel Xeon).", "RPBE single point on a slab in our DFT code, with a search for lower electronic states, 2 runs (108 to 116 atoms): 96 to 122 s each on 16 vCPUs (Intel Xeon).", "searches for saddles and their ends with a learned potential, and not DFT (116 atoms): 12 s on one shared H100.", "rev-vdW-DF2 force constants of an adsorbate by finite differences in our DFT code, 2 runs (116 atoms): 600 to 997 s each on 16 vCPUs (Intel Xeon)."]}